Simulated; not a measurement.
{"formula": "In8Ga2Sn", "space_group": "C2/m", "property": "Mössbauer parameters", "of": {"nucleus": "119Sn"}, "method": {"name": "r²SCAN", "program": "dft", "known_error": "In our tests its isomer shifts missed 27 measured ones by 0.12 mm/s on average, and its splittings were typically a quarter off, and too large for tin(II)."}, "notes": ["The parameters are for atoms at rest. Velocities are for the γ ray of 23.87 keV. The splitting has the sign of eQVzz, for the excited level's tabulated quadrupole moment Q of −132 mb (Stone, IAEA, INDC(NDS)-0833, 2021).", "The isomer shift is against CaSnO₃ or SnO₂, from the density at the nucleus by a straight line that is fitted to the measured shifts of 27 sites. How well it ranks similar crystals hasn't been tested.", "Spin–orbit coupling is left out, which can move the gradients at and beside In and Sn. In our tests it moved some heavy elements' by next to nothing, and Bi's in Bi₂Se₃ by over half.", "The remaining notes are on the crystal's structure and ground state.", "r²SCAN puts grey tin, the reference for Sn, about 0.1 eV per atom too far below white tin, the metal (against the real difference in Mehl et al., arXiv:2010.07168). So a metal's formation energy can be about 0.1 eV too high for each Sn atom, as our fit to measured intermetallics also finds, with a wide scatter. That changes its energy above the hull only where elemental Sn is a competing phase."], "values": {"sites": {"Sn": {"isomer_shift_mm_per_s": 2.89, "quadrupole_splitting_mm_per_s": 0.53, "Vzz_1e21_V_per_m2": -6.26, "asymmetry": 0.28, "Vzz_axis": "at 37° to its shortest bond (to In)"}}}, "structure": {"cell": {"a": 16.238, "b": 6.311, "c": 5.678, "beta": 106.45}, "sites": [["In", "4i", 0.2012, 0, 0.0214], ["In", "4i", 0.4029, 0, 1.0005], ["In", "8j", 0.0953, 0.2492, 0.5124], ["Ga", "4i", 0.2546, 0, 0.5503], ["Sn", "2a", 0, 0, 0]], "relaxed_in": "r²SCAN", "starting_structure": "a calculated one from the Alexandria database"}, "ground_state": {"method": "r²SCAN", "program": "dft", "energy_above_hull_meV_per_atom": 69, "magnetic_order": "none"}, "notes_on_the_results": {"notes": ["At Sn, a coarser mesh of k-points changes the quadrupole splitting by 0.03 mm/s.", "By Löwdin's projections, Sn's valence shell holds 1.61 s and 2.22 p electrons, of which the p orbital along the axis of Vzz holds 0.79 electrons, and the two across it 0.72 each on average. These counts move charge from anions to cations, so they compare only between sites with like neighbours, and to about 0.03 electron. In our tests an imbalance of under 0.2 electron followed the gradient poorly. In a few test crystals an s electron was worth about +3.6 mm/s of shift, and a p electron −0.4."]}, "run_times": {"this_property": ["r²SCAN single point with electric field gradients, 2 runs (11 atoms): 20 s (336 k-points) and 24 s (672 k-points) on 16 vCPUs (AMD EPYC).", "r²SCAN single point (11 atoms, 336 k-points): 17 s on 16 vCPUs (AMD EPYC).", "Together these used 16 vCPU-minutes."]}}